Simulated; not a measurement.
{"formula": "KB21H18", "space_group": "C2", "property": "point defect", "of": {"defect": "H vacancy", "site": ["H", "4c", 0.2415, 0.7826, 0.2313]}, "method": {"name": "DD-RSH-CAM supercell at one k-point, with the atoms held where r²SCAN left them after a search in PBEsol, and corrected for its size", "program": "VASP 6.6.1, with our DFT code for the band gap and the permittivities, and pydefect 0.10.1 for the correction"}, "notes": ["Charges from +3 to −1 were calculated, in a supercell of 240 atoms whose images lie 12.4 Å apart. There, at one mean-value k-point, away from Γ, VASP relaxed eleven defect structures with PBEsol, and then, with r²SCAN, the best at each charge that the defect held. A relaxation stops, often at its first step in the second functional, once it is predicted to gain under 4 meV more in the first or 8 meV in the second, and that gain is counted. One that runs out of steps may have up to 50 meV left. The size correction (after Kumagai and Oba) uses a static permittivity of 3.7 to 6.0 by axis. Of three sites it is on the one that is lowest at a charge of +1, by 1.05 and 1.06 eV in PBEsol. Its other charges were started only there, and on another site its levels may differ. Of the 18 sites that H has, only three were calculated.", "Only the nearest neighbours are listed, so longer bonds may be left out.", "The remaining notes are on the crystal's structure and ground state.", "The gap in r²SCAN is typically 20 to 30% too narrow, by our tests."], "values": {"host_band_gap_eV": 7.0, "stable_charges": [1, 0, -1], "transition_levels": [{"charges": "+1/0", "above_valence_band_eV": 3.85, "below_conduction_band_eV": 3.15}, {"charges": "0/-1", "above_valence_band_eV": 4.82, "below_conduction_band_eV": 2.18}]}, "structure": {"cell": {"a": 12.555, "b": 7.132, "c": 16.903, "beta": 95.56}, "sites": [["K", "2a", 0, -0.03, 0], ["K", "2b", 0, 0.2034, 0.5], ["B", "4c", 0.0197, 0.7564, 0.7096], ["B", "4c", 0.0359, 0.7834, 0.6093], ["B", "4c", 0.0477, 0.5541, 0.6532], ["B", "4c", 0.0717, 0.6978, 0.8393], ["B", "4c", 0.0984, 0.9474, 0.6796], ["B", "4c", 0.1187, 0.5752, 0.75], ["B", "4c", 0.1231, 0.465, 0.8456], ["B", "4c", 0.1332, 0.6286, 0.5805], ["B", "4c", 0.1513, 0.8218, 0.7663], ["B", "4c", 0.1606, 0.6372, 0.9205], ["B", "4c", 0.1632, 0.0997, 0.1755], ["B", "4c", 0.164, 0.8659, 0.5963], ["B", "4c", 0.1764, 0.8574, 0.8714], ["B", "4c", 0.1863, 0.494, 0.6608], ["B", "4c", 0.2087, 0.3362, 0.1821], ["B", "4c", 0.2104, 0.218, 0.0921], ["B", "4c", 0.2363, 0.4323, 0.791], ["B", "4c", 0.2382, 0.8984, 0.6876], ["B", "4c", 0.2402, 0.1916, 0.3678], ["B", "4c", 0.2425, 0.9818, 0.108], ["B", "4c", 0.2478, 0.1609, 0.2632], ["H", "4c", 0.0192, 0.4369, 0.3597], ["H", "4c", 0.018, 0.7298, 0.15], ["H", "4c", 0.0425, 0.8267, 0.4316], ["H", "4c", 0.0656, 0.7806, 0.2692], ["H", "4c", 0.067, 0.1039, 0.6845], ["H", "4c", 0.0658, 0.3371, 0.8565], ["H", "4c", 0.071, 0.0657, 0.1788], ["H", "4c", 0.1246, 0.629, 0.983], ["H", "4c", 0.1292, 0.5558, 0.5168], ["H", "4c", 0.1576, 0.005, 0.9], ["H", "4c", 0.1495, 0.2735, 0.0388], ["H", "4c", 0.1489, 0.4618, 0.1866], ["H", "4c", 0.1575, 0.1683, 0.3954], ["H", "4c", 0.1835, 0.9703, 0.5445], ["H", "4c", 0.2057, 0.8576, 0.0672], ["H", "4c", 0.1979, 0.5192, 0.3059], ["H", "4c", 0.2153, 0.3404, 0.6489], ["H", "4c", 0.2415, 0.7826, 0.2313]], "relaxed_in": "r²SCAN", "starting_structure": "a measured one from the Crystallography Open Database"}, "ground_state": {"method": "r²SCAN", "program": "our DFT code", "energy_above_hull_meV_per_atom": 0, "magnetic_order": "none"}, "notes_on_the_results": {"notes": ["VASP then ran DD-RSH-CAM on three of the defect's structures and on the perfect cell, with the atoms held. Those are the states that were stable in r²SCAN or might become so, and the hybrid hasn't tested any other charge. The valence-band top is the perfect cell's highest level, moved by r²SCAN's step from its k-point to the true top, and the gap of 7.0 eV is DD-RSH-CAM's by our DFT code. DD-RSH-CAM's share of exact exchange falls from 100% at short range to 34% at long range, which is the inverse of the crystal's electronic permittivity, and is half way between at 0.4 Å.", "As the Fermi level rises through the gap, the defect's charge goes from +1 to 0, then −1. (+1/0) lies 3.85 eV above the valence-band top and 3.15 eV below the conduction-band bottom. (0/−1) lies 4.82 eV above the valence-band top and 2.18 eV below the conduction-band bottom.", "Counting from the valence-band top, the study from r²SCAN's energies, in HSE06's gap of 5.4 eV, has (+1/0) at 2.92 eV; (0/−1) at 4.06 eV. That puts (+1/0) 2.50 eV and (0/−1) 1.37 eV below HSE06's conduction-band bottom.", "At a charge of +1, one H atom nearby moves 1.0 Å, to lie between two empty sites, and then has 2 B at 1.38 Å. At a charge of 0, with one unpaired electron and 63% of the atoms' spin on one B, its nearest B (at first 1.18 Å away) moves about 0.15 Å outwards. At a charge of −1, its nearest B (at first 1.18 Å away) moves about 0.3 Å outwards."], "on_the_method": {"known_error": "This sort of defect wasn't checked systematically, but donors' levels deeper than 0.1 eV were 0.4 eV from measured ones on average, and anion vacancies' 0.2 eV."}}, "run_times": {"this_property": ["Our DFT code, r²SCAN DFPT permittivity and Born charges with their ground state (80 atoms, 15 k-points, further k-points of its own for the field's response): 46 s on 16 vCPUs (Intel Xeon).", "Our DFT code, RPA@r²SCAN dielectric matrix at one q-point with its ground state (80 atoms, 3 k-points, 3,142 empty bands, 100 eV screening cutoff): 19 min on 16 vCPUs (Intel Xeon).", "Our DFT code, DD-RSH-CAM single point (80 atoms, 9 k-points): 2.7 min on 16 vCPUs (Intel Xeon).", "Our DFT code, DD-RSH-CAM's screened stand-in single point with band energies (80 atoms, 9 k-points, bands at 6 k-points): 17 min on 16 vCPUs (Intel Xeon).", "Our DFT code, r²SCAN single point, 2 runs (80 atoms): 28 s (15 k-points) and 50 s (64 k-points) on 16 vCPUs (Intel Xeon).", "Our DFT code, HSE06 single point with band energies (80 atoms, 9 k-points, bands at 6 k-points): 7.2 min on 16 vCPUs (Intel Xeon).", "Our DFT code, r²SCAN single point with band energies (80 atoms, 30 k-points, bands at 4 k-points): 19 s on 16 vCPUs (Intel Xeon).", "Our DFT code, r²SCAN DFPT Γ-point phonons, permittivity and Born charges with their ground state (80 atoms, 15 k-points, further k-points of its own for the field's response): 6.6 min on 16 vCPUs (Intel Xeon).", "pydefect, finite-size charge corrections, 12 runs: 2 to 5 s each on 4 vCPUs (AMD EPYC), summing to 40 s.", "Its runs, timed or not, include those on the perfect crystal, and the semilocal search for the defect's structures."]}}